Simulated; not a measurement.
{"formula": "TiWN2", "space_group": "P4/mmm", "property": "surface energy and work function", "of": {"face": "(1 0 0)", "termination": "half a plane of WN, with TiN at 1.51 Å beneath it as cut"}, "method": {"name": "r²SCAN on a slab", "program": "dft", "known_error": "In our r²SCAN tests, work functions were 0.2 eV too low on average and up to 0.7 (37 faces of 16 crystals), and five elements' mean surface energies within 21% of measurement; compounds' are untested."}, "notes": ["The surface stress is rough: in our test on one face of a metal, it went from 0.8 to 1.9 N/m with the mesh and the thickness.", "The cut leaves half of one plane on each side, and a face that ends in a whole plane can have very different values.", "The slab is bare and stoichiometric. A learned potential (PET-OMat) chose its cut and starting positions, from which r²SCAN relaxed it, with its middle held. A reconstruction may have been missed, and no other thickness was tried.", "The values leave out spin–orbit coupling."], "caution": "Some of these results are doubtful; see the notes after them.", "structure": {"cell": {"a": 3.027, "c": 4.275}, "sites": [["Ti", "1a", 0, 0, 0], ["W", "1d", 0.5, 0.5, 0.5], ["N", "1b", 0, 0, 0.5], ["N", "1c", 0.5, 0.5, 0]], "relaxed_in": "r²SCAN", "starting_structure": "an ordered model of a disordered alloy, made by putting other elements into a structure from the Materials Project or the Crystallography Open Database and relaxing it with the learned potential PET-OMat", "slab": {"atoms": 40, "thickness_A": 15.1, "surface_cell": {"a": 4.27, "b": 6.05, "gamma": 90.0}}}, "values": {"surface_energy_J_per_m2": null, "work_function_eV": 3.83, "tensile_surface_stress_averaged_over_directions_N_per_m": 4.3, "outer_atoms_move_out_from_slab_middle_A": {"W": -0.41, "N": -0.15}}, "ground_state": {"method": "r²SCAN", "program": "dft", "energy_above_hull_meV_per_atom": 317, "magnetic_order": "none"}, "notes_on_the_results": {"notes": ["Relaxed in a learned potential, the crystal would itself distort in this face's cell. That may have lowered the surface energy by up to 0.61 J/m², so it isn't given as a value. The slab's free planes may have distorted too, so its other values are less sure.", "The cut breaks 30.9 Ti–W (3.02 Å), 15.5 Ti–N (2.14 Å), 15.5 W–N (2.14 Å), 15.5 W–W (3.03 Å) and 7.7 Ti–Ti (3.03 Å) bonds per nm², for the two new faces together."]}, "run_times": {"this_property": ["The learned potential PET-OMat, first guess at the structure, which DFT may not use (4 atoms): 7 s on 4 vCPUs (Intel Xeon).", "The learned potential PET-OMat, screening and relaxations of candidate slabs, 3 runs (at most 112 atoms): from 44 s (1 face) to 2.2 min (12 faces) on 16 vCPUs, summing to 3.8 min.", "r²SCAN relaxation in a fixed cell, 3 runs (cell with vacuum, 6 steps): from 10 s (16 atoms, 144 k-points) to 34 s (40 atoms, 54 k-points) on 16 vCPUs (AMD EPYC), summing to 71 s.", "r²SCAN single point, 3 runs: from 9 s (8 atoms, 2,574 k-points) to 22 s (40 atoms, 117 k-points, cell with vacuum) on 16 vCPUs (AMD EPYC), summing to 49 s.", "r²SCAN single point, 3 runs: from 8 s (4 atoms, 5,184 k-points) to 21 s (4 atoms, 5,239 k-points) on 4 vCPUs (AMD EPYC), summing to 47 s.", "Together these used 96 vCPU-minutes.", "These runs were for 3 cuts of its faces together."]}}